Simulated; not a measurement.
{"material": "amorphous Ge₀.₆Mg₀.₄O₁.₆ on GaN", "family": "amorphous insulators on GaN and silicon carbide", "design": {"channel": "GaN", "host": "Ge", "guest": "Mg", "share": 0.4, "nitrogen": 0}, "what": "one cell of amorphous Ge₀.₆Mg₀.₄O₁.₆", "formula": "Mg18Ge27O72", "method": "Quenched from the melt with the learned potential PET-MAD, which also gave the vibrations, and relaxed with its cell in r²SCAN (our DFT code). The gap with vibrations is from one snapshot, so its difference from the gap at rest is noisy. A gap is at Γ. It passes over one filled level for every 20 anions, and up to as many empty ones that are spread over fewer than ten atoms. The optical permittivity is from r²SCAN in VASP.", "check_against_measurements": {"summary": "Barriers for holes were compared with 18 photoemission values from three groups, mostly of simple oxides on GaN. A change of insulator within one group's values was 0.63 eV off, against 1.03 eV for predicting no change, but among the metal oxides alone it was hardly better than predicting no change. Barriers for electrons failed the same check (1.6 eV off, no better than no change), and oxynitrides, the interface's own dipole and the other properties are unchecked.", "properties": {"barrier for holes": {"bar": "missed, with an error in a change of 0.63 eV, where 0.5 was allowed and predicting no change gives 1.03", "least_change_taken_as_resolved": "0.65 eV"}}, "failed": {"barrier for electrons": "an error in a change of 1.63 eV, against a bar of 0.50 and 1.60 for predicting no change"}}, "caveats": ["The hybrid's gaps of these glasses can miss those of real films by about 2 eV either way. Silica's is 9.9 eV against a measured 8.9 (Afanas'ev and Stesmans, 2000), and MgO's barriers on GaN are 2.3 eV for holes and 0.1 for electrons, against a measured 1.2 and 2.8 (Supardan and colleagues, 2019)."], "caution": "Some of these results are doubtful; see the notes after them.", "quench_ps": 15.0, "partly_crystallised": false, "density_g_cm3": 3.696, "optical_permittivity_zz": 2.815, "gap_ev": {"r2scan": 3.479, "hse06": 4.651, "dielectric_dependent_pbe0": 6.5, "dielectric_dependent_pbe0_with_vibrations": 6.14}, "cations": {"Ge": {"anions_around": 4.259, "median_bond_angstrom": 1.767}, "Mg": {"anions_around": 4.722, "median_bond_angstrom": 2.042}}, "largest_force_left_ev_angstrom": 0.021, "structure_from_learned_potential": {"lattice_angstrom": [[11.724, 0.0, 0.0], [0.0, 11.724, 0.0], [0.0, 0.0, 11.724]], "sites_fractional": [["O", 0.5075, 0.0103, 0.3198], ["O", 0.2333, 0.6782, 0.5774], ["O", 0.6093, 0.5821, 0.5242], ["O", 0.4795, 0.6739, 0.1368], ["Ge", 0.0443, 0.9251, 0.0655], ["Ge", 0.6339, 0.0113, 0.8608], ["Ge", 0.8788, 0.5798, 0.2345], ["Ge", 0.1796, 0.1708, 0.9169], ["O", 0.3655, 0.9909, 0.6705], ["O", 0.8738, 0.9391, 0.5527], ["O", 0.0334, 0.4914, 0.9412], ["Ge", 0.9468, 0.2225, 0.8191], ["Mg", 0.4236, 0.4709, 0.8584], ["O", 0.081, 0.3395, 0.4133], ["Ge", 0.7049, 0.6027, 0.6366], ["Mg", 0.7283, 0.6774, 0.3899], ["Ge", 0.5031, 0.031, 0.6158], ["O", 0.8725, 0.6045, 0.0866], ["O", 0.4119, 0.9138, 0.1135], ["Ge", 0.8663, 0.0217, 0.4217], ["O", 0.9874, 0.1141, 0.4287], ["Ge", 0.1657, 0.1226, 0.1786], ["O", 0.484, 0.1257, 0.4989], ["Ge", 0.4797, 0.5346, 0.0867], ["O", 0.079, 0.5576, 0.4444], ["O", 0.418, 0.5446, 0.4002], ["Ge", 0.3363, 0.3151, 0.545], ["Mg", 0.7812, 0.075, 0.6422], ["O", 0.9075, 0.3178, 0.5406], ["O", 0.6852, 0.3428, 0.4512], ["O", 0.1632, 0.0909, 0.7832], ["O", 0.2646, 0.4941, 0.8075], ["O", 0.8032, 0.1497, 0.0827], ["Ge", 0.5872, 0.2538, 0.764], ["O", 0.4044, 0.5715, 0.6631], ["O", 0.5223, 0.4434, 0.1985], ["O", 0.5145, 0.9443, 0.9139], ["O", 0.5394, 0.9026, 0.5398], ["O", 0.3744, 0.8162, 0.358], ["Ge", 0.1211, 0.4324, 0.8327], ["Mg", 0.9492, 0.2293, 0.1316], ["Mg", 0.2461, 0.3696, 0.0983], ["O", 0.6452, 0.9186, 0.1396], ["Mg", 0.4553, 0.6762, 0.3022], ["O", 0.6409, 0.6515, 0.7577], ["O", 0.905, 0.8697, 0.0784], ["O", 0.2466, 0.0536, 0.2822], ["O", 0.8839, 0.7041, 0.3148], ["Mg", 0.7951, 0.9876, 0.1273], ["O", 0.0293, 0.0596, 0.1478], ["Mg", 0.9832, 0.827, 0.2712], ["Ge", 0.3128, 0.1161, 0.7329], ["Mg", 0.0192, 0.9818, 0.7909], ["O", 0.5938, 0.7651, 0.3526], ["O", 0.3628, 0.4714, 0.0215], ["O", 0.9182, 0.1058, 0.7333], ["O", 0.4808, 0.1628, 0.7118], ["O", 0.4733, 0.3745, 0.5635], ["Mg", 0.548, 0.8106, 0.0415], ["Ge", 0.8896, 0.8066, 0.6235], ["O", 0.7972, 0.5309, 0.8846], ["Mg", 0.3892, 0.0365, 0.9905], ["O", 0.0113, 0.7339, 0.5903], ["Ge", 0.7461, 0.2526, 0.9938], ["O", 0.1919, 0.3242, 0.9303], ["O", 0.2682, 0.22, 0.6347], ["O", 0.5491, 0.3874, 0.7941], ["O", 0.6367, 0.0087, 0.7048], ["Mg", 0.3768, 0.1291, 0.3608], ["O", 0.8708, 0.2749, 0.2868], ["O", 0.7872, 0.4791, 0.645], ["O", 0.1195, 0.8499, 0.1686], ["Ge", 0.7622, 0.3505, 0.5732], ["Ge", 0.8933, 0.4892, 0.9925], ["O", 0.094, 0.5238, 0.7026], ["O", 0.2299, 0.0951, 0.0426], ["Ge", 0.9538, 0.2576, 0.4052], ["O", 0.5515, 0.5524, 0.9514], ["O", 0.7624, 0.9782, 0.9184], ["O", 0.0812, 0.9222, 0.9266], ["O", 0.9958, 0.4855, 0.2344], ["O", 0.8632, 0.9493, 0.2964], ["Ge", 0.1097, 0.4647, 0.3275], ["Ge", 0.115, 0.6999, 0.4894], ["Mg", 0.0597, 0.4075, 0.5831], ["Ge", 0.5053, 0.8749, 0.3997], ["Ge", 0.5219, 0.2702, 0.1474], ["Ge", 0.247, 0.5529, 0.6628], ["O", 0.5077, 0.1217, 0.092], ["O", 0.7048, 0.2416, 0.6629], ["O", 0.338, 0.1553, 0.8766], ["Mg", 0.2392, 0.8781, 0.2814], ["Ge", 0.5236, 0.9941, 0.1703], ["O", 0.1179, 0.8005, 0.3832], ["O", 0.8523, 0.3641, 0.065], ["Ge", 0.4701, 0.5238, 0.537], ["O", 0.7793, 0.7155, 0.5672], ["O", 0.691, 0.7452, 0.9661], ["O", 0.6224, 0.3234, 0.0437], ["O", 0.0366, 0.3253, 0.7514], ["O", 0.2322, 0.4687, 0.2483], ["Ge", 0.6762, 0.6159, 0.8997], ["Mg", 0.7194, 0.3663, 0.2865], ["O", 0.3746, 0.2797, 0.1768], ["O", 0.7529, 0.102, 0.474], ["O", 0.8207, 0.2891, 0.8642], ["Mg", 0.3804, 0.4064, 0.3021], ["O", 0.8986, 0.846, 0.765], ["O", 0.6021, 0.2411, 0.2698], ["Mg", 0.8327, 0.8314, 0.9282], ["Mg", 0.6195, 0.1875, 0.4243], ["O", 0.2387, 0.4308, 0.5659], ["O", 0.637, 0.1677, 0.8822], ["O", 0.3308, 0.2813, 0.4028], ["O", 0.7542, 0.5285, 0.2972], ["O", 0.0225, 0.1756, 0.9414], ["O", 0.1198, 0.2637, 0.1717]]}, "structure_after_r2scan": {"lattice_angstrom": [[11.384, -0.14, 0.105], [-0.14, 11.74, 0.321], [0.105, 0.321, 11.948]], "sites_fractional": [["O", 0.5037, 0.0022, 0.3278], ["O", 0.2489, 0.6766, 0.559], ["O", 0.6279, 0.5747, 0.5215], ["O", 0.488, 0.6745, 0.1327], ["Ge", 0.0315, 0.9361, 0.0694], ["Ge", 0.6309, 0.0076, 0.861], ["Ge", 0.8793, 0.5865, 0.2267], ["Ge", 0.1788, 0.1755, 0.9184], ["O", 0.3565, 0.9835, 0.6886], ["O", 0.8759, 0.9437, 0.5616], ["O", 0.0427, 0.4956, 0.9379], ["Ge", 0.9434, 0.2219, 0.8199], ["Mg", 0.4267, 0.4665, 0.8643], ["O", 0.084, 0.3477, 0.4102], ["Ge", 0.7163, 0.5965, 0.6378], ["Mg", 0.7345, 0.6713, 0.3922], ["Ge", 0.4946, 0.016, 0.6201], ["O", 0.876, 0.6063, 0.0793], ["O", 0.389, 0.9148, 0.1301], ["Ge", 0.8662, 0.025, 0.4308], ["O", 0.9908, 0.12, 0.4246], ["Ge", 0.1622, 0.1257, 0.1795], ["O", 0.4776, 0.1116, 0.5025], ["Ge", 0.4833, 0.5378, 0.0828], ["O", 0.0785, 0.5644, 0.4423], ["O", 0.4358, 0.5345, 0.3916], ["Ge", 0.3338, 0.3104, 0.5443], ["Mg", 0.7791, 0.073, 0.6472], ["O", 0.9085, 0.3155, 0.5376], ["O", 0.6841, 0.3432, 0.4514], ["O", 0.1624, 0.087, 0.7965], ["O", 0.2732, 0.4963, 0.7976], ["O", 0.7928, 0.1471, 0.0891], ["Ge", 0.58, 0.2501, 0.7646], ["O", 0.4178, 0.5707, 0.6454], ["O", 0.528, 0.4417, 0.1906], ["O", 0.5103, 0.94, 0.9279], ["O", 0.5218, 0.8874, 0.5487], ["O", 0.3744, 0.8033, 0.3543], ["Ge", 0.124, 0.437, 0.8271], ["Mg", 0.941, 0.2323, 0.1372], ["Mg", 0.2395, 0.3786, 0.0984], ["O", 0.6354, 0.916, 0.1451], ["Mg", 0.4649, 0.6744, 0.2965], ["O", 0.6487, 0.6507, 0.7514], ["O", 0.8917, 0.8733, 0.1029], ["O", 0.2444, 0.0547, 0.2805], ["O", 0.8884, 0.7036, 0.3085], ["Mg", 0.7895, 0.9882, 0.157], ["O", 0.0185, 0.0634, 0.154], ["Mg", 0.9845, 0.8359, 0.2715], ["Ge", 0.3147, 0.1159, 0.739], ["Mg", 0.0171, 0.9838, 0.7833], ["O", 0.5995, 0.7639, 0.362], ["O", 0.3597, 0.4814, 0.0208], ["O", 0.9196, 0.1128, 0.7307], ["O", 0.475, 0.1613, 0.7053], ["O", 0.4769, 0.3664, 0.5643], ["Mg", 0.5599, 0.8105, 0.0403], ["Ge", 0.9021, 0.8064, 0.6248], ["O", 0.8069, 0.5383, 0.8799], ["Mg", 0.3859, 0.0382, 0.9977], ["O", 0.0361, 0.7578, 0.5853], ["Ge", 0.7412, 0.2504, 0.9948], ["O", 0.1951, 0.3275, 0.927], ["O", 0.2602, 0.2109, 0.6333], ["O", 0.5469, 0.3835, 0.7928], ["O", 0.6269, 0.0002, 0.7076], ["Mg", 0.3694, 0.1221, 0.3706], ["O", 0.866, 0.2801, 0.2886], ["O", 0.7938, 0.4698, 0.646], ["O", 0.1217, 0.8598, 0.1577], ["Ge", 0.7606, 0.3476, 0.5721], ["Ge", 0.8982, 0.4935, 0.99], ["O", 0.0986, 0.5281, 0.6947], ["O", 0.2206, 0.0929, 0.044], ["Ge", 0.954, 0.2635, 0.4031], ["O", 0.5583, 0.5535, 0.9483], ["O", 0.7697, 0.9825, 0.9004], ["O", 0.0297, 0.9165, 0.9294], ["O", 0.9991, 0.4946, 0.2322], ["O", 0.8564, 0.9488, 0.3142], ["Ge", 0.1122, 0.4779, 0.3275], ["Ge", 0.1253, 0.7063, 0.4798], ["Mg", 0.0581, 0.4113, 0.5825], ["Ge", 0.5014, 0.8633, 0.4092], ["Ge", 0.5161, 0.2656, 0.1488], ["Ge", 0.2572, 0.553, 0.6514], ["O", 0.4995, 0.1177, 0.104], ["O", 0.7016, 0.237, 0.665], ["O", 0.3408, 0.1585, 0.8785], ["Mg", 0.255, 0.8782, 0.2565], ["Ge", 0.5108, 0.9863, 0.1813], ["O", 0.1257, 0.8034, 0.368], ["O", 0.8504, 0.3638, 0.0589], ["Ge", 0.4825, 0.5152, 0.5279], ["O", 0.8001, 0.7081, 0.566], ["O", 0.7, 0.751, 0.9568], ["O", 0.6127, 0.3173, 0.0368], ["O", 0.0366, 0.3299, 0.7526], ["O", 0.2386, 0.477, 0.2476], ["Ge", 0.6853, 0.6244, 0.8932], ["Mg", 0.71, 0.372, 0.2869], ["O", 0.3656, 0.2823, 0.174], ["O", 0.7506, 0.1038, 0.4807], ["O", 0.8137, 0.2853, 0.864], ["Mg", 0.3841, 0.4022, 0.2984], ["O", 0.9067, 0.8392, 0.7623], ["O", 0.5911, 0.242, 0.2751], ["Mg", 0.8531, 0.8443, 0.9348], ["Mg", 0.6149, 0.1877, 0.43], ["O", 0.2408, 0.4287, 0.5639], ["O", 0.6231, 0.1603, 0.8829], ["O", 0.3335, 0.2772, 0.4056], ["O", 0.7496, 0.5324, 0.2903], ["O", 0.0178, 0.1772, 0.9427], ["O", 0.1153, 0.2658, 0.1695]]}, "notes_on_the_results": {"known_limit": "Against 12 measured cases on GaN and SiC, ten of this method's conduction edges were within about 0.8 eV, as often high as low. MgO's was about 3 eV too low, and that of an oxide of Al and Ti 1.5 eV too high. So a change in the barrier for electrons between insulators was no better than predicting none. "}, "run_times": ["r²SCAN and HSE06 on the channel's crystal in our DFT code (4 atoms): 11 s on 16 vCPUs (Intel Xeon).", "melt, quench and vibrations of the glass with PET-MAD, 6 runs (117 atoms): 1,031 to 1,097 s each on 4 vCPUs (Intel Xeon).", "r²SCAN relaxation of the glass in our DFT code, 6 runs (117 atoms): 153 to 381 s each on 16 vCPUs (AMD EPYC, Intel Xeon).", "levels of the glass in our DFT code, once with HSE06 and twice with dielectric-dependent PBE0, 6 runs (117 atoms): 289 to 491 s each on 16 vCPUs (AMD EPYC).", "melt and quench of the insulator on the channel with PET-MAD, 10 runs (302 atoms): 1,210 to 2,811 s each on 16 vCPUs (AMD EPYC).", "r²SCAN relaxation of the stack in our DFT code, 10 runs (392 atoms): 308 to 694 s each on 16 vCPUs (AMD EPYC, Intel Xeon)."]}